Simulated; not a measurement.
{"formula": "Li3AlF6", "space_group": "C2/c", "property": "band gap", "method": {"name": "HSE06, without phonons or spin–orbit coupling, but for the values that name the coupling", "program": "dft"}, "notes": ["Coordinates of k are in the reciprocal axes of the conventional cell."], "values": {"band_gap_eV": 10.45, "gap_type": "direct", "valence_top_at": "Γ", "conduction_bottom_at": "Γ", "least_direct_gap_eV": 10.45, "band_gap_with_spin_orbit_eV": 10.45}, "structure": {"cell": {"a": 14.094, "b": 8.365, "c": 9.79, "beta": 94.86}, "sites": [["Li", "4e", 0, 0.1885, 0.25], ["Li", "8f", 0.0225, 0.3493, 0.5394], ["Li", "8f", 0.1407, 0.147, 0.7684], ["Li", "8f", 0.168, 0.2911, 0.0529], ["Li", "8f", 0.2022, 0.1409, 0.4322], ["Al", "4a", 0, 0, 0], ["Al", "8f", 0.1627, 0.4975, 0.2966], ["F", "8f", 0.07, 0.0035, 0.1608], ["F", "8f", 0.0717, 0.1592, 0.437], ["F", "8f", 0.0759, 0.1561, 0.9385], ["F", "8f", 0.0809, 0.4928, 0.9295], ["F", "8f", 0.0955, 0.3436, 0.2024], ["F", "8f", 0.1016, 0.3474, 0.6974], ["F", "8f", 0.2303, 0.3444, 0.8868], ["F", "8f", 0.2352, 0.3494, 0.3922], ["F", "8f", 0.2495, 0.4812, 0.1674]], "relaxed_in": "r²SCAN", "starting_structure": "a calculated one from the Materials Project"}, "ground_state": {"method": "r²SCAN", "program": "dft", "energy_above_hull_meV_per_atom": 0, "band_gap_eV": 9.02, "magnetic_order": "none"}, "notes_on_the_results": {"notes": ["The valence bands are as high at the zone-boundary point k = (1, 0, 0), to within 0.01 eV.", "Spin–orbit coupling doesn't change the gap in r²SCAN on this structure, and so is taken not to change HSE06's."], "on_the_method": {"known_error": "In our tests on 19 halides to which it gave over 6 eV, HSE06 was 2 eV narrower than the measured gap on average."}}, "run_times": {"this_property": ["HSE06 single point with band energies (60 atoms, 16 k-points, bands at 3 k-points): 44 s on 16 vCPUs (AMD EPYC).", "r²SCAN+SOC single point with band energies (60 atoms, 18 k-points, with a search for the band edges over many further k-points): 30 s on 16 vCPUs (AMD EPYC).", "Together these used 20 vCPU-minutes.", "Of these, the runs added for a study of the band edges with spin–orbit coupling (methods run: r²SCAN+SOC) used 8.0 vCPU-minutes.", "A calculation may also rest on runs that weren't added for it."]}}